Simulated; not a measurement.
{"formula": "YPdBi", "space_group": "P6_3mc", "property": "relaxed structure and formation energy", "method": {"name": "r²SCAN", "program": "dft", "known_error": "On compounds other than oxides and halides in our tests, it missed measured formation enthalpies by 0.06 eV per atom and volumes by 1.6% on average. Its competing phases and elements may have used any of our builds. Put on one zero, their energies agreed within 0.13 meV per atom in nine of ten, but about one magnetic run in fifty ended in another state."}, "notes": ["A learned potential took the relaxation's first steps, and DFT finished it. No distortion of lower symmetry was looked for, except any that an order of spins or orbitals brings, so the crystal may be unstable against one.", "The values with spin–orbit coupling rest on a further run, with no atom moved. All the others leave it out. In our tests on four compounds of Pb, formation energies lay 0.12 eV per atom below measured enthalpies on average without the coupling, and 0.03 below with it.", "The hull is built from a list of measured and predicted phases of these elements, in the same method. Most of those were relaxed by a learned potential and then loosely by DFT, which in a few left the potential's cell as it was.", "In our tests the cohesive energies of 22 transition metals missed by 0.4 eV per atom on average, and a compound carries its elements' errors in proportion.", "Without spin–orbit coupling, which lowers free atoms of Tl, Pb, Bi and Po, the cohesive energy is too high.", "The formation energy is relative to hcp Y (ferromagnetic in r²SCAN, unlike the real metal; the moments lower that metal by about 40 meV per Y atom), fcc Pd (ferromagnetic in r²SCAN, unlike the real metal; the moments lower that metal by about 10 meV per Pd atom) and rhombohedral Bi."], "structure": {"cell": {"a": 4.666, "c": 7.624}, "sites": [["Y", "2a", 0, 0, 0], ["Pd", "2b", "1/3", "2/3", 0.1518], ["Bi", "2b", "1/3", "2/3", 0.7697]], "relaxed_in": "r²SCAN", "before_relaxation": {"source": "a calculated one from the Alexandria database", "space_group": "P6_3mc", "cell": {"a": 4.711, "c": 7.603}, "sites": [["Y", "2a", 0, 0, 0], ["Pd", "2b", "1/3", "2/3", 0.156], ["Bi", "2b", "1/3", "2/3", 0.7695]]}}, "values": {"formation_energy_eV_per_atom": -0.961, "energy_above_hull_meV_per_atom": 91, "cohesive_energy_eV_per_atom": 4.46, "band_gap_eV": 0.0, "states_at_fermi_level_per_eV_per_atom": null, "unenhanced_sommerfeld_coefficient_mJ_per_K2_per_mol_of_atoms": null, "density_g_per_cm3": 9.34, "volume_Å3_per_atom": 23.96, "magnetic_order": "none", "formation_energy_with_spin_orbit_eV_per_atom": -0.924, "band_gap_with_spin_orbit_eV": 0.0, "states_at_fermi_level_with_spin_orbit_per_eV_per_atom": null, "dimensions_of_bonding": 3, "is_polar": true, "nearest_neighbours_Å": {"Pd–Bi": 2.84, "Y–Pd": 2.93}, "neighbours": {"Y": "6 Pd (3 at 2.93 and 3 at 3.78 Å) and 6 Bi (3 at 3.22 and 3 at 3.39 Å)", "Pd": "4 Bi (3 at 2.84 and 1 at 2.91 Å) and 6 Y (3 at 2.93 and 3 at 3.78 Å)", "Bi": "4 Pd (3 at 2.84 and 1 at 2.91 Å) and 6 Y (3 at 3.22 and 3 at 3.39 Å)"}, "shortest_distances_of_other_pairs_Å": {"Y–Y": 3.81}, "lowest_mixture_of_other_formulas": [{"formula": "YBi", "space_group": "Fm-3m", "share_of_atoms": 0.5, "formation_energy_eV_per_atom": -1.128, "structure_is_from": "the Materials Project"}, {"formula": "YPd3", "space_group": "Pm-3m", "share_of_atoms": 0.333, "formation_energy_eV_per_atom": -0.883, "structure_is_from": "the Materials Project"}, {"formula": "PdBi", "space_group": "P6_3/mmc", "share_of_atoms": 0.167, "formation_energy_eV_per_atom": -0.298, "structure_is_from": "the Materials Project"}], "energy_above_that_mixture_meV_per_atom": -53}, "measured": ["Measured on YPdBi (F-43m): band gap 0.1 eV (4.6 K, scanning tunnelling spectroscopy)."], "notes_on_the_results": {"notes": ["The crystal lies 91 meV per atom above another structure of this formula, one from the Materials Project in space group F-43m. That structure has a formation energy of −1.052 eV per atom and 24.9 Å³ per atom, and is listed with 3 atoms in its primitive cell. On its own mesh of k-points, that structure's gap is 0.2 eV in r²SCAN (a full calculation, which looks between those k-points, may find it up to 1 eV narrower, or closed). The Materials Project or the COD lists a sample in that space group.", "No lower state came from starting with parallel spins.", "It has no gap, as the valence and conduction bands overlap, by at least 0.60 eV.", "With spin–orbit coupling it has no gap, as the valence and conduction bands overlap by at least 0.22 eV. Without it there is none, as they overlap by at least 0.60 eV. The two overlaps come from different k-points, so a change in them needn't all be the coupling's.", "No value is given for the states at the Fermi level or the Sommerfeld coefficient, since the states vary too steeply with energy there for an average to describe them."]}, "run_times": {"relaxation_and_ground_state": ["The learned potential PET-MAD, first guess at the structure, which DFT may not use (6 atoms): 10 s on 4 vCPUs (AMD EPYC).", "r²SCAN single point, 5 runs (6 atoms): from 10 s (320 k-points, light settings) to 20 s (847 k-points) on 4 vCPUs (Intel Xeon), summing to 83 s.", "r²SCAN relaxation (6 atoms, 320 k-points, 6 steps): 30 s on 4 vCPUs (Intel Xeon).", "r²SCAN single point with band energies, 3 runs (6 atoms, 405 k-points): from 9 s (bands at 6 k-points) to 27 s (bands at 138 k-points) on 4 vCPUs (Intel Xeon), summing to 49 s.", "r²SCAN single point with band energies (6 atoms, 405 k-points, bands at 425 k-points): 14 s on 16 vCPUs (Intel Xeon).", "r²SCAN single point with density of states (6 atoms, 196 k-points, 1,568-point k-mesh for the density of states): 19 s on 4 vCPUs (Intel Xeon).", "r²SCAN+SOC single point with density of states (6 atoms, 196 k-points, 1,568-point k-mesh for the density of states): 45 s on 16 vCPUs (Intel Xeon).", "r²SCAN+SOC single point with band energies (6 atoms, 196 k-points, bands at 9 k-points): 30 s on 4 vCPUs (Intel Xeon).", "Together these used 30 vCPU-minutes."]}}